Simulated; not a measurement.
{"formula": "TlGaBr3", "space_group": "P2_1/c", "property": "relaxed structure and formation energy", "method": {"name": "r²SCAN+rVV10", "program": "our DFT code"}, "notes": ["A learned potential took the relaxation's first steps, and DFT finished it. No distortion of lower symmetry was looked for, except any that an order of spins or orbitals brings, so the crystal may be unstable against one.", "The values with spin–orbit coupling rest on a further run, with no atom moved. All the others leave it out. In our tests on six compounds, our DFT code and VASP differed by 0.01 eV per atom on average in the coupling's effect on the formation energy.", "The hull is built from a list of measured and predicted phases of these elements, in the same method. Most of those were relaxed by a learned potential and then loosely by DFT, which in a few left the potential's cell as it was.", "Without spin–orbit coupling, which lowers free atoms of Tl, Pb, Bi and Po, the cohesive energy is too high.", "A label such as Br1 counts that element's sites, in the structure's order.", "The formation energy is relative to hcp Tl, α-Ga and solid Br₂.", "Our list of phases has no other structure of this formula, so none was compared.", "Without spin–orbit coupling, the gap in r²SCAN+rVV10 of a halide of Tl or Pb is typically about 10% too narrow.", "With spin–orbit coupling a gap in r²SCAN+rVV10 is usually too narrow, so it needn't be nearer the real one than the gap without."], "structure": {"cell": {"a": 7.187, "b": 8.685, "c": 12.36, "beta": 122.38}, "sites": [["Tl", "4e", 0.1925, 0.1316, 0.2472], ["Ga", "4e", 0.1341, 0.5959, 0.0612], ["Br", "4e", 0.0535, 0.1791, 0.9291], ["Br", "4e", 0.325, 0.6882, 0.9651], ["Br", "4e", 0.3932, 0.5085, 0.2732]], "relaxed_in": "r²SCAN+rVV10", "before_relaxation": {"source": "a calculated one from the Alexandria database", "space_group": "P2_1/c", "cell": {"a": 7.781, "b": 8.815, "c": 12.857, "beta": 123.11}, "sites": [["Tl", "4e", 0.2279, 0.1284, 0.2597], ["Ga", "4e", 0.1277, 0.5959, 0.0615], ["Br", "4e", 0.042, 0.1829, 0.9203], ["Br", "4e", 0.3038, 0.6879, 0.9665], ["Br", "4e", 0.3891, 0.5109, 0.2676]]}}, "values": {"formation_energy_eV_per_atom": -0.938, "energy_above_hull_meV_per_atom": 0, "cohesive_energy_eV_per_atom": 2.9, "band_gap_eV": 3.48, "gap_is_direct": false, "least_direct_gap_eV": 3.52, "density_g_per_cm3": 5.24, "volume_Å3_per_atom": 32.58, "magnetic_order": "none", "formation_energy_with_spin_orbit_eV_per_atom": -0.9, "band_gap_with_spin_orbit_eV": 3.23, "least_direct_gap_with_spin_orbit_eV": 3.28, "dimensions_of_bonding": 3, "is_polar": false, "nearest_neighbours_Å": {"Ga–Br": 2.38, "Ga–Ga": 2.38, "Tl–Br": 3.3}, "neighbours": {"Tl": "8 Br at 3.30 to 3.62 Å [1 more Br at 4.22 Å]", "Ga": "1 Ga at 2.38 Å and 3 Br (2 at 2.38 and 1 at 2.41 Å) [GaBr₃, with angles of 104, 109 and 110°]", "Br1": "1 Ga at 2.41 Å and 3 Tl (1 at 3.32, 1 at 3.34 and 1 at 3.52 Å)", "Br2": "1 Ga at 2.38 Å and 3 Tl (1 at 3.42, 1 at 3.57 and 1 at 3.62 Å)", "Br3": "1 Ga at 2.38 Å and 2 Tl at 3.30 and 3.52 Å"}, "lowest_mixture_of_other_formulas": [{"formula": "TlGaBr4", "space_group": "P2_1/c", "share_of_atoms": 0.8, "formation_energy_eV_per_atom": -0.996, "structure_is_from": "the Materials Project"}, {"formula": "TlBr", "space_group": "Pm-3m", "share_of_atoms": 0.133, "formation_energy_eV_per_atom": -0.954, "structure_is_from": "the Materials Project"}, {"formula": "Ga", "share_of_atoms": 0.067}], "energy_above_that_mixture_meV_per_atom": -14}, "notes_on_the_results": {"notes": ["Through its 8 Br, Tl shares edges with 4 Tl and 2 Ga, and corners with 6 Tl and 4 Ga. Through its 3 Br, Ga shares edges with 2 Tl, and corners with 4 Tl.", "No moments survive from a start with parallel spins.", "The band gap is indirect, from a point near k = (0, 0.42, 0) to the zone-boundary point k = (0.5, 0.5, 0). The least direct gap lies at a point near k = (0.48, 0.46, −0.93). Here k is in the reciprocal axes of the conventional cell."], "on_the_method": {"known_error": "On compounds with a large volume per atom in our tests, it missed measured formation enthalpies by 0.06 eV per atom and volumes by 1.7% on average. Its competing phases and elements may have used any of our builds. Put on one zero, their energies agreed within 0.13 meV per atom in nine of ten, but about one magnetic run in fifty ended in another state."}}, "run_times": {"relaxation_and_ground_state": ["The learned potential PET-MAD, first guess at the structure, which DFT may not use (20 atoms): 8 s on 4 vCPUs (AMD EPYC).", "Our DFT code, r²SCAN+rVV10 single point (20 atoms, 18 k-points, spin-polarised): 9 s on 16 vCPUs (Intel Xeon).", "Our DFT code, r²SCAN+rVV10 single point (20 atoms, 12 k-points): 11 s on 4 vCPUs (Intel Xeon).", "Our DFT code, r²SCAN+rVV10 relaxation, 2 runs (20 atoms): 14 s (18 k-points, 8 steps) and 21 s (72 k-points, 2 steps) on 16 vCPUs (Intel Xeon).", "Our DFT code, r²SCAN+rVV10 single point with band energies, 4 runs (20 atoms, 16 k-points): from 6 s (bands at 20 k-points) to 16 s (bands at 17 k-points) on 16 vCPUs, summing to 43 s.", "Our DFT code, r²SCAN+rVV10+SOC single point with band energies, 2 runs (20 atoms, 12 k-points): 28 s (bands at 14 k-points) and 32 s (with a search for the band edges over many further k-points) on 16 vCPUs (Intel Xeon).", "Together these used 40 vCPU-minutes."]}}